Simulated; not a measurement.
{"material": "amorphous Ti₀.₇Nb₀.₃O₂.₁₅ on GaN", "family": "amorphous insulators on GaN and silicon carbide", "design": {"channel": "GaN", "host": "Ti", "guest": "Nb", "share": 0.3, "nitrogen": 0}, "what": "one cell of amorphous Ti₀.₇Nb₀.₃O₂.₁₅", "formula": "Nb10Ti23O71", "method": "Quenched from the melt with the learned potential PET-MAD, which also gave the vibrations, and relaxed with its cell in r²SCAN (our DFT code). The gap with vibrations is from one snapshot, so its difference from the gap at rest is noisy. A gap is at Γ. It passes over one filled level for every 20 anions, and up to as many empty ones that are spread over fewer than ten atoms. The optical permittivity is from r²SCAN in VASP.", "check_against_measurements": {"summary": "Barriers for holes were compared with 18 photoemission values from three groups, mostly of simple oxides on GaN. A change of insulator within one group's values was 0.63 eV off, against 1.03 eV for predicting no change, but among the metal oxides alone it was hardly better than predicting no change. Barriers for electrons failed the same check (1.6 eV off, no better than no change), and oxynitrides, the interface's own dipole and the other properties are unchecked.", "properties": {"barrier for holes": {"bar": "missed, with an error in a change of 0.63 eV, where 0.5 was allowed and predicting no change gives 1.03", "least_change_taken_as_resolved": "0.65 eV"}}, "failed": {"barrier for electrons": "an error in a change of 1.63 eV, against a bar of 0.50 and 1.60 for predicting no change"}}, "known_limit": "Against 12 measured cases on GaN and SiC, ten of this method's conduction edges were within about 0.8 eV, as often high as low. MgO's was about 3 eV too low, and that of an oxide of Al and Ti 1.5 eV too high. So a change in the barrier for electrons between insulators was no better than predicting none.", "caveats": ["By our own rule, a cell is partly crystallised if its cations' strongest Bragg peak is over half a perfect crystal's. Glassy ones have 0.15 to 0.4 of it, and some lie between.", "The hybrid's gaps of these glasses can miss those of real films by about 2 eV either way. Silica's is 9.9 eV against a measured 8.9 (Afanas'ev and Stesmans, 2000), and MgO's barriers on GaN are 2.3 eV for holes and 0.1 for electrons, against a measured 1.2 and 2.8 (Supardan and colleagues, 2019)."], "quench_ps": 13.8, "partly_crystallised": false, "density_g_cm3": 3.148, "optical_permittivity_zz": 4.181, "gap_ev": {"r2scan": 3.429, "hse06": 4.518, "dielectric_dependent_pbe0": 5.182, "dielectric_dependent_pbe0_with_vibrations": 5.015}, "cations": {"Nb": {"anions_around": 5.2, "median_bond_angstrom": 1.929}, "Ti": {"anions_around": 4.957, "median_bond_angstrom": 1.867}}, "largest_force_left_ev_angstrom": 0.941, "structure_from_learned_potential": {"lattice_angstrom": [[12.003, 0.0, 0.0], [0.0, 12.003, 0.0], [0.0, 0.0, 12.003]], "sites_fractional": [["O", 0.8547, 0.7397, 0.0142], ["O", 0.3606, 0.7871, 0.343], ["O", 0.2062, 0.3484, 0.8444], ["O", 0.6882, 0.4316, 0.8995], ["O", 0.7665, 0.4964, 0.6452], ["O", 0.1171, 0.905, 0.9808], ["O", 0.6507, 0.1033, 0.14], ["O", 0.8911, 0.09, 0.0515], ["Ti", 0.6907, 0.7856, 0.0315], ["O", 0.9741, 0.6538, 0.2735], ["Ti", 0.1723, 0.8842, 0.4493], ["O", 0.335, 0.9805, 0.095], ["O", 0.4986, 0.6003, 0.3483], ["Ti", 0.6037, 0.4804, 0.0176], ["Ti", 0.9692, 0.7182, 0.4222], ["O", 0.7298, 0.2952, 0.7245], ["Nb", 0.1081, 0.0588, 0.6526], ["O", 0.2266, 0.9681, 0.3293], ["O", 0.4866, 0.1012, 0.9096], ["O", 0.8592, 0.563, 0.8485], ["Nb", 0.4554, 0.1931, 0.0407], ["Ti", 0.1413, 0.7055, 0.2106], ["Ti", 0.327, 0.9117, 0.2369], ["O", 0.8299, 0.1615, 0.2884], ["O", 0.1727, 0.5602, 0.1801], ["O", 0.3165, 0.9597, 0.8578], ["Ti", 0.4164, 0.6374, 0.6969], ["O", 0.5036, 0.6776, 0.8127], ["O", 0.0373, 0.72, 0.8532], ["O", 0.0393, 0.7265, 0.0933], ["Nb", 0.564, 0.0829, 0.2708], ["O", 0.9585, 0.3899, 0.5359], ["O", 0.7709, 0.3457, 0.4393], ["O", 0.3064, 0.2119, 0.004], ["O", 0.6409, 0.4874, 0.1703], ["O", 0.9007, 0.9158, 0.8955], ["Nb", 0.64, 0.5929, 0.2889], ["O", 0.0973, 0.5233, 0.9452], ["O", 0.8886, 0.7827, 0.6977], ["Nb", 0.8973, 0.6471, 0.1377], ["O", 0.4551, 0.5349, 0.01], ["O", 0.1316, 0.8842, 0.7164], ["O", 0.2822, 0.8706, 0.5477], ["Ti", 0.1682, 0.2579, 0.9586], ["Ti", 0.0022, 0.5522, 0.8246], ["Nb", 0.4848, 0.7549, 0.4218], ["Nb", 0.4705, 0.6833, 0.9667], ["O", 0.5333, 0.7889, 0.063], ["O", 0.8442, 0.7997, 0.4043], ["O", 0.0549, 0.788, 0.5365], ["Ti", 0.8273, 0.4755, 0.51], ["O", 0.7721, 0.1442, 0.5578], ["Ti", 0.7559, 0.8508, 0.2921], ["Ti", 0.7878, 0.4323, 0.7828], ["O", 0.5421, 0.8887, 0.495], ["O", 0.4669, 0.9643, 0.2837], ["O", 0.1245, 0.7644, 0.3526], ["O", 0.8051, 0.1342, 0.8361], ["O", 0.6439, 0.7968, 0.6794], ["O", 0.8889, 0.9337, 0.2384], ["O", 0.4508, 0.1721, 0.1953], ["O", 0.922, 0.5963, 0.4858], ["Ti", 0.7628, 0.8455, 0.7598], ["Nb", 0.9295, 0.0715, 0.8915], ["O", 0.385, 0.4917, 0.723], ["O", 0.561, 0.0982, 0.6877], ["O", 0.6437, 0.6284, 0.9956], ["O", 0.3809, 0.2329, 0.7382], ["O", 0.0656, 0.1587, 0.9124], ["Nb", 0.4183, 0.0828, 0.7693], ["Ti", 0.3005, 0.3672, 0.7276], ["O", 0.5259, 0.322, 0.0229], ["O", 0.9608, 0.399, 0.7702], ["O", 0.4459, 0.9278, 0.7022], ["O", 0.9308, 0.5008, 0.1033], ["O", 0.4602, 0.6758, 0.556], ["O", 0.6214, 0.7623, 0.3304], ["Ti", 0.9985, 0.8119, 0.9605], ["O", 0.2438, 0.7999, 0.1555], ["O", 0.694, 0.9858, 0.3236], ["Ti", 0.0864, 0.479, 0.0833], ["O", 0.6906, 0.8427, 0.8962], ["Ti", 0.033, 0.753, 0.6869], ["O", 0.1158, 0.332, 0.078], ["O", 0.7236, 0.8961, 0.1306], ["O", 0.602, 0.1819, 0.3855], ["O", 0.2651, 0.0578, 0.6855], ["O", 0.0506, 0.5993, 0.687], ["Ti", 0.2703, 0.8929, 0.9898], ["Ti", 0.0484, 0.36, 0.6444], ["Ti", 0.5849, 0.9274, 0.6332], ["Ti", 0.7525, 0.2043, 0.4191], ["O", 0.7565, 0.689, 0.2003], ["Nb", 0.8095, 0.0511, 0.1778], ["O", 0.0913, 0.0041, 0.5104], ["O", 0.2978, 0.7261, 0.7218], ["O", 0.7316, 0.9787, 0.6968], ["O", 0.7264, 0.5459, 0.3999], ["O", 0.3298, 0.7518, 0.9596], ["Ti", 0.7173, 0.1508, 0.6982], ["O", 0.1986, 0.3946, 0.623], ["Ti", 0.2845, 0.8761, 0.7043], ["O", 0.9826, 0.0398, 0.7399], ["O", 0.0771, 0.2102, 0.6372]]}, "structure_after_r2scan": {"lattice_angstrom": [[11.901, -0.594, -0.046], [-0.594, 11.787, 0.408], [-0.046, 0.408, 11.949]], "sites_fractional": [["O", 0.8504, 0.6962, 0.0304], ["O", 0.305, 0.7657, 0.3113], ["O", 0.2852, 0.3577, 0.8408], ["O", 0.6356, 0.4435, 0.919], ["O", 0.728, 0.5107, 0.6697], ["O", 0.1341, 0.8698, 0.9429], ["O", 0.6595, 0.1011, 0.1637], ["O", 0.8823, 0.1339, 0.0517], ["Ti", 0.6978, 0.7714, 0.0068], ["O", 0.006, 0.6333, 0.2955], ["Ti", 0.161, 0.9161, 0.4413], ["O", 0.3655, 0.9886, 0.0621], ["O", 0.4681, 0.5982, 0.3021], ["Ti", 0.5636, 0.4499, 0.0521], ["Ti", 0.971, 0.7214, 0.4172], ["O", 0.716, 0.2889, 0.7565], ["Nb", 0.0939, 0.0567, 0.6678], ["O", 0.2484, 0.9915, 0.3238], ["O", 0.4574, 0.1363, 0.8969], ["O", 0.8706, 0.4793, 0.8635], ["Nb", 0.4175, 0.1602, 0.0523], ["Ti", 0.159, 0.7256, 0.2311], ["Ti", 0.3348, 0.9363, 0.223], ["O", 0.8628, 0.1832, 0.3055], ["O", 0.1921, 0.5836, 0.1909], ["O", 0.3347, 0.9416, 0.8373], ["Ti", 0.4526, 0.6675, 0.6658], ["O", 0.5071, 0.6496, 0.8154], ["O", 0.9858, 0.7095, 0.8461], ["O", 0.0392, 0.7306, 0.11], ["Nb", 0.5723, 0.0602, 0.2998], ["O", 0.9233, 0.4007, 0.6157], ["O", 0.7998, 0.3753, 0.4252], ["O", 0.282, 0.2074, 0.0245], ["O", 0.6234, 0.463, 0.2006], ["O", 0.9208, 0.9252, 0.982], ["Nb", 0.6327, 0.5737, 0.3057], ["O", 0.1153, 0.566, 0.9567], ["O", 0.8693, 0.7794, 0.659], ["Nb", 0.9077, 0.6245, 0.1621], ["O", 0.4338, 0.5137, 0.025], ["O", 0.1287, 0.8669, 0.71], ["O", 0.2697, 0.8822, 0.5342], ["Ti", 0.1704, 0.2943, 0.9359], ["Ti", 0.0126, 0.5439, 0.8404], ["Nb", 0.455, 0.7408, 0.358], ["Nb", 0.4714, 0.67, 0.9595], ["O", 0.5553, 0.8152, 0.9726], ["O", 0.8622, 0.8124, 0.394], ["O", 0.062, 0.7758, 0.5312], ["Ti", 0.808, 0.4773, 0.5432], ["O", 0.7897, 0.1784, 0.567], ["Ti", 0.762, 0.8421, 0.2815], ["Ti", 0.7336, 0.4324, 0.8046], ["O", 0.5511, 0.9788, 0.4615], ["O", 0.4809, 0.8988, 0.2712], ["O", 0.095, 0.8183, 0.3331], ["O", 0.8116, 0.1061, 0.8307], ["O", 0.5875, 0.7972, 0.6518], ["O", 0.8904, 0.9548, 0.219], ["O", 0.436, 0.1011, 0.2177], ["O", 0.8936, 0.6001, 0.4978], ["Ti", 0.7393, 0.8264, 0.7094], ["Nb", 0.9352, 0.0732, 0.9164], ["O", 0.4199, 0.5146, 0.6623], ["O", 0.5725, 0.1029, 0.694], ["O", 0.6181, 0.6298, 0.0392], ["O", 0.4014, 0.2475, 0.6854], ["O", 0.0763, 0.1657, 0.9142], ["Nb", 0.4134, 0.1007, 0.7521], ["Ti", 0.3304, 0.3817, 0.6972], ["O", 0.5102, 0.2936, 0.0712], ["O", 0.0655, 0.3869, 0.8205], ["O", 0.422, 0.9677, 0.656], ["O", 0.9541, 0.4868, 0.1253], ["O", 0.4424, 0.7102, 0.5083], ["O", 0.6229, 0.7485, 0.3361], ["Ti", 0.9955, 0.7971, 0.968], ["O", 0.2296, 0.8433, 0.1375], ["O", 0.7111, 0.9755, 0.3202], ["Ti", 0.1095, 0.498, 0.0934], ["O", 0.7453, 0.8105, 0.8552], ["Ti", 0.0144, 0.746, 0.6817], ["O", 0.1402, 0.3564, 0.0633], ["O", 0.7205, 0.8459, 0.1302], ["O", 0.6264, 0.1884, 0.3754], ["O", 0.2461, 0.0792, 0.7052], ["O", 0.0484, 0.5948, 0.6969], ["Ti", 0.2833, 0.8753, 0.9759], ["Ti", 0.0551, 0.3602, 0.6704], ["Ti", 0.5683, 0.9563, 0.6063], ["Ti", 0.7734, 0.2285, 0.4206], ["O", 0.7815, 0.6483, 0.2512], ["Nb", 0.8194, 0.0828, 0.1945], ["O", 0.0813, 0.0147, 0.519], ["O", 0.3274, 0.7287, 0.708], ["O", 0.7217, 0.9742, 0.6613], ["O", 0.6627, 0.5213, 0.443], ["O", 0.3328, 0.7327, 0.9752], ["Ti", 0.7282, 0.1506, 0.7059], ["O", 0.2017, 0.3981, 0.6205], ["Ti", 0.283, 0.87, 0.6905], ["O", 0.9873, 0.005, 0.7743], ["O", 0.0533, 0.2064, 0.6587]]}, "run_times": ["r²SCAN and HSE06 on the channel's crystal in our DFT code (4 atoms): 11 s on 16 vCPUs (Intel Xeon).", "melt, quench and vibrations of the glass with PET-MAD, 6 runs (104 atoms): 1,478 to 1,916 s each on 4 vCPUs (AMD EPYC).", "r²SCAN relaxation of the glass in our DFT code, 6 runs (104 atoms): 357 to 1,342 s each on 16 vCPUs (AMD EPYC, Intel Xeon).", "levels of the glass in our DFT code, once with HSE06 and twice with dielectric-dependent PBE0, 6 runs (104 atoms): 288 to 648 s each on 16 vCPUs (AMD EPYC).", "melt and quench of the insulator on the channel with PET-MAD, 10 runs (284 atoms): 858 to 3,397 s each on 16 vCPUs (AMD EPYC, Intel Xeon).", "r²SCAN relaxation of the stack in our DFT code, 10 runs (374 atoms): 404 to 1,042 s each on 16 vCPUs (AMD EPYC, Intel Xeon)."]}